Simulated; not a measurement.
{"formula": "Ca2Sb", "space_group": "I4/mmm", "property": "electric field gradients and quadrupole couplings", "method": {"name": "r²SCAN+rVV10", "program": "dft", "known_error": "In our tests on 74 crystals, 83 quadrupole couplings of various elements lay typically 10% from the measured ones, and within 25% four times in five, though small ones can be far off."}, "notes": ["The gradients are for atoms at rest. Vzz is the tensor's principal value of largest size. A coupling is the size of eQVzz/h, for the isotope's tabulated quadrupole moment Q (Stone, IAEA, INDC(NDS)-0833, 2021). A site's number counts its element's sites in the structure's order.", "Spin–orbit coupling is left out, which can move the gradients at and beside Sb. In our tests it moved some heavy elements' by next to nothing, and Bi's in Bi₂Se₃ by over half.", "The remaining notes are on the crystal's structure and ground state.", "The ground state's two gaps alone don't show whether spin–orbit coupling has inverted the bands."], "caution": "The crystal's structure or ground state is in some doubt; see the notes after the results.", "structure": {"cell": {"a": 4.742, "c": 16.643}, "sites": [["Ca", "4c", 0, 0.5, 0], ["Ca", "4e", 0, 0, 0.1751], ["Sb", "4e", 0, 0, 0.3644]], "relaxed_in": "r²SCAN+rVV10", "starting_structure": "a calculated one from the Materials Project"}, "values": {"sites": {"Ca1": {"Vzz_1e21_V_per_m2": -1.23, "asymmetry": 0.69, "isotope": "43Ca", "quadrupole_coupling_size_MHz": 1.21, "highest_NQR_line_MHz": 0.246}, "Ca2": {"Vzz_1e21_V_per_m2": -1.57, "asymmetry": 0.0, "isotope": "43Ca", "quadrupole_coupling_size_MHz": 1.55, "highest_NQR_line_MHz": 0.332}, "Sb": {"Vzz_1e21_V_per_m2": -3.53, "asymmetry": 0.0, "Vzz_axis": "along c (towards a neighbouring Ca)", "isotope": "121Sb", "quadrupole_coupling_size_MHz": 46.3, "highest_NQR_line_MHz": 13.9}}}, "ground_state": {"method": "r²SCAN+rVV10", "program": "dft", "energy_above_hull_meV_per_atom": 0, "magnetic_order": "none"}, "notes_on_the_results": {"notes": ["By Löwdin's projections, Sb's p orbital along the axis of Vzz holds 1.44 electrons, and the two across it 1.42 each on average. These counts move charge from anions to cations, so they compare only between sites with like neighbours, and to about 0.03 electron. So small an imbalance says little about the gradient.", "The remaining notes are on the crystal's structure and ground state.", "In r²SCAN+rVV10, a gap as narrow as this crystal's is often half the real one, or less."]}, "run_times": {"this_property": ["r²SCAN+rVV10 single point with electric field gradients (6 atoms, 243 k-points): 6 s on 4 vCPUs (AMD EPYC).", "r²SCAN+rVV10 single point (6 atoms, 243 k-points): 7 s on 4 vCPUs (AMD EPYC).", "Together these used 52 vCPU-seconds."]}}